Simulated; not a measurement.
{"what": "The passage of one Sn atom through monolayer 1H-WS₂ with one S vacancy in the upper face.", "series": ["Metals through monolayer 1H-WS₂ with one S vacancy in the upper face (the metal changes)", "Sn through openings in monolayer 1H-WS₂ (the opening changes)", "Sn through sheets with one chalcogen vacancy in the upper face (the sheet changes)"], "method": "Plane-wave PAW DFT in our DFT code, with a smooth cutoff about 330 eV, Gaussian smearing of 0.01 eV, a dipole correction and a search for lower electronic states at each minimum and top. Structures, and every value that names no other method, are from r²SCAN+rVV10 on Γ alone, at its own lattice constant. The values of HSE06+rVV10, rev-vdW-DF2, RPBE are single points at those structures, and not their own minima or saddles. HSE06's rVV10 has our DFT code's own fitted damping. RPBE has no dispersion. Each value under energies includes the change that r²SCAN+rVV10 gave on a Γ-centred 3×3 k-mesh. The periodic cell is neutral, with one guest, and the sheet free-standing, with no substrate, metal film or field. Energies are static, with no zero-point or thermal terms, and with collinear spin and no spin–orbit coupling.", "search": "The learned potential PET-MAD-S 1.6 proposed the structures: it dropped the atom on up to ten spots of each face (or of one, where they're alike) and put it at 16 random places in the sheet, all within 2.4 Å of the defect's middle, and relaxed 11 ways through, of which 2 had their minima relaxed in DFT. The minima and tops given here were then relaxed in r²SCAN+rVV10, with every atom free and the cell fixed, the tops by a climbing elastic band. The atom was also dropped into the widest channel in r²SCAN+rVV10 itself. The path is the lowest over all those hops, which may be joined through copies by symmetry. Hops that looked far lower than the highest weren't climbed. No path was tried on which the atom stays behind in place of one of the sheet's, so a lower route may exist.", "lab_check": "The barriers are unchecked, as we found no measured one for a metal's passage through a known opening. Against related measurements, mostly on supported sheets or bulk crystals, r²SCAN+rVV10 missed two of our marks. Taking a top under the free atom's energy plus 0.3 eV as passable, it gave 4 of 5 reported outcomes (3 of them inferred with DFT's help), but not the only one that was blocked, Au at bilayer silica. For K on graphene it gave a binding 46% (0.46 eV) stronger, and a height just over 7% lower, than those on graphite, against marks of 25% and 7%. It met our marks on 6 bond lengths in graphene's holes (1.2% off on average; 4 are EXAFS fits of N-doped carbon powders) and on adatoms' sites and magnetism (5 of 6 right, but not Co's site).", "known_errors": "The search can miss a lower path or minimum. A second one, with other random starts and twice the effort, moved 5 of 58 random cases' barriers by over 0.1 eV: one down by 0.4 eV (53%), and four up by 8 to 14%. Another learned potential led DFT to a barrier over 0.1 eV lower in 2 of 27 (by 4 to 5%), and to such a deeper minimum in 1 of 28 (by 7% of its binding). Cells about twice as large moved 10 barriers by 0.05 eV on average (1.5% of their mean, but 45% of the smallest), and their binding energies by up to 7%, though the cases that depend most on the k-mesh weren't among them. In 4 cases VASP, on the same structures, differed by up to 0.02 eV in the barrier (at most 8%) and up to 0.13 eV in the binding energy (29% of that one).", "definitions": "A minimum counts if the guest has pulled none of the sheet's atoms from its place and lies within 3.2 Å of the defect's axis, or else only where no other was found. A landing is the lowest such one that an atom dropped from that side relaxed into, which can lie within the sheet, or at which the proposed paths stopped at over 2.1 Å from the middle on that side, if the way from there has the same top. A barrier is the path's top over that landing, so it leaves out the energy to get away again afterwards. The binding energy is the free atom's and the empty sheet's, less that of the deepest minimum that counts, which needn't lie on the path. A height is over the sheet's middle plane, as that lies about the atom. The solid metal is β-Sn.", "empty_sheet": {"cell": "W27S53", "unstrained_lattice_constant_A": 3.17, "faces_are_alike": false, "widest_straight_channel_radius_to_the_nuclei_A": 1.76, "cell_moment_muB": {"r²SCAN+rVV10": 0.0, "HSE06+rVV10": 0.0, "rev-vdW-DF2": 0.0, "RPBE": 0.0}, "highest_filled_and_lowest_empty_level_from_the_upper_vacuum_eV": {"r²SCAN+rVV10": [-5.93, -4.42], "HSE06+rVV10": [-6.2, -4.24]}, "about": "This is the lowest form that was found from starts near the plain cut. One whose atoms have hopped to other sites could be lower.", "largest_move_as_the_opening_relaxed_A": 0.14}, "free_atom_moment_muB": {"r²SCAN+rVV10": 2.0, "HSE06+rVV10": 2.0, "rev-vdW-DF2": 2.0, "RPBE": 2.0}, "outcome": "In r²SCAN+rVV10 the cell's moment is 2 μB at the upper landing and 0 at the top, so the barrier assumes that the spin changes freely on the way.", "energies": {"barrier_from_above_eV": {"r²SCAN+rVV10": 8.17, "HSE06+rVV10": 8.16, "rev-vdW-DF2": 8.05, "RPBE": 8.12}, "barrier_from_below_eV": {"r²SCAN+rVV10": 6.22, "HSE06+rVV10": 6.0, "rev-vdW-DF2": 6.2, "RPBE": 6.45}, "binding_energy_eV": {"r²SCAN+rVV10": 3.09, "HSE06+rVV10": 3.39, "rev-vdW-DF2": 2.99, "RPBE": 2.13}, "top_over_the_free_atom_eV": {"r²SCAN+rVV10": 5.09, "HSE06+rVV10": 4.78, "rev-vdW-DF2": 5.06, "RPBE": 5.99}, "deepest_minimum_over_the_solid_metal_eV": {"r²SCAN+rVV10": 0.3}, "top_over_the_solid_metal_eV": {"r²SCAN+rVV10": 8.48}, "deepest_minimum_over_an_adatom_on_the_perfect_sheet_eV": {"r²SCAN+rVV10": -2.07, "HSE06+rVV10": -2.4, "rev-vdW-DF2": -1.95, "RPBE": -1.66}, "top_over_an_adatom_on_the_perfect_sheet_eV": {"r²SCAN+rVV10": 6.1, "HSE06+rVV10": 5.76, "rev-vdW-DF2": 6.09, "RPBE": 6.46}}, "agreement": {"barrier_from_above": "The 4 functionals span 0.12 eV (1% of r²SCAN+rVV10's value), and agree on the sign.", "binding_energy": "The 4 functionals span 1.26 eV (41% of r²SCAN+rVV10's value), and agree on the sign.", "top_over_the_free_atom": "The 4 functionals span 1.21 eV (24% of r²SCAN+rVV10's value), and agree on the sign."}, "rates": {"about": "log₁₀ of the passages a second of an atom at the upper landing, by Arrhenius's law with an assumed, and not calculated, attempt frequency of 10¹³ per second. It leaves out getting away on the far side, and the atom's leaving by easier ways.", "at_100_C": {"r²SCAN+rVV10": -97.3, "HSE06+rVV10": -97.2, "rev-vdW-DF2": -95.7, "RPBE": -96.7, "spread_in_decades": 1.6}, "at_400_C": {"r²SCAN+rVV10": -48.2, "HSE06+rVV10": -48.1, "rev-vdW-DF2": -47.3, "RPBE": -47.8, "spread_in_decades": 0.9}}, "landing_from_above": {"height_A": 2.36, "nearest_neighbours_A": {"W": [2.98, 2.98, 2.98]}, "guest_hirshfeld_moment_muB": 0.33, "guest_bader_charge_e": 0.48, "largest_move_of_a_sheet_atom_A": 0.1, "cell_moment_muB": {"r²SCAN+rVV10": 2.0, "HSE06+rVV10": 2.0, "rev-vdW-DF2": 2.0, "RPBE": 2.0}, "highest_filled_and_lowest_empty_level_from_the_upper_vacuum_eV": {"r²SCAN+rVV10": [-5.44, -4.82], "HSE06+rVV10": [-5.69, -4.67]}}, "landing_from_below": {"height_A": -3.7, "nearest_neighbours_A": {"S": [2.65, 2.65]}, "guest_hirshfeld_moment_muB": 0.69, "guest_bader_charge_e": 0.7, "largest_move_of_a_sheet_atom_A": 0.1, "cell_moment_muB": {"r²SCAN+rVV10": 0.0, "HSE06+rVV10": 0.0, "rev-vdW-DF2": 0.0, "RPBE": 0.0}, "highest_filled_and_lowest_empty_level_from_the_upper_vacuum_eV": {"r²SCAN+rVV10": [-4.92, -4.31], "HSE06+rVV10": [-5.21, -4.15]}}, "top_of_the_path": {"height_A": -1.27, "nearest_neighbours_A": {"S": [2.23], "W": [2.45, 2.71, 2.8]}, "guest_hirshfeld_moment_muB": 0.02, "guest_bader_charge_e": 0.72, "sheet_bonds_opened": ["S–W from 2.38 to 4.66 Å"], "largest_move_of_a_sheet_atom_A": 1.39, "cell_moment_muB": {"r²SCAN+rVV10": 0.0, "HSE06+rVV10": 0.0, "rev-vdW-DF2": 0.0, "RPBE": 0.0}, "highest_filled_and_lowest_empty_level_from_the_upper_vacuum_eV": {"r²SCAN+rVV10": [-5.3, -4.91], "HSE06+rVV10": [-5.57, -4.74]}, "energy_of_bending_the_sheet_alone_eV": 8.29}, "path": {"about": "From above to below, in r²SCAN+rVV10, without the finer mesh. Energies count from the landing from above, and the images' include the smearing's entropy.", "steps": [{"minimum_eV": 0.0, "height_A": 2.36, "nearest_neighbours_A": {"W": [2.98, 2.98, 2.98]}}, {"hop": "climbed", "top_eV": 8.11, "images_height_A": [2.36, 1.6, 1.04, 0.36, -0.43, -1.27, -2.34, -3.21, -3.7], "images_eV": [0.0, 2.3, 5.33, 5.87, 6.71, 8.11, 5.32, 3.3, 1.96], "images_cell_moment_muB": [2.0, 2.0, 2.0, 0.0, 0.0, 0.0, 0.0, 2.0, 0.0]}, {"minimum_eV": 1.96, "height_A": -3.7, "nearest_neighbours_A": {"S": [2.65, 2.65]}}], "crosses_this_far_from_the_axis_A": 0.8, "higher_paths_tops_eV": [8.44]}, "structures": {"about": "Cartesian positions in Å, from r²SCAN+rVV10, of the guest and of 24 of the sheet's atoms about its way.", "cell": [[14.265, 8.236, 0.0], [-14.265, 8.236, 0.0], [0.0, 0.0, 17.0]], "empty": ["W 3.14 -1.81 -0.03", "W 1.51 0.87 -0.09", "S 3.07 0.00 1.52", "S 3.16 0.02 -1.60", "W 4.73 0.92 0.00", "W -1.51 0.87 -0.09", "S 0.00 0.00 -1.70", "W -3.16 3.64 0.00", "S -1.54 2.66 1.52", "S -1.60 2.73 -1.60", "W 0.00 3.63 -0.03", "S 1.54 2.66 1.52", "S 1.60 2.73 -1.60", "W 3.16 3.64 0.00", "S 4.74 2.74 1.58", "W -3.14 -1.81 -0.03", "S -1.54 -2.66 1.52", "S -1.56 -2.75 -1.60", "W 1.57 -4.56 0.00", "W 0.00 -1.75 -0.09", "S 1.54 -2.66 1.52", "S 1.56 -2.75 -1.60", "S -3.07 0.00 1.52", "S -3.16 0.02 -1.60"], "landing_from_above": ["Sn 0.00 0.00 2.32", "W 3.16 -1.82 -0.01", "W 1.57 0.91 -0.05", "S 3.13 0.00 1.55", "S 3.18 0.00 -1.59", "W 4.75 0.91 0.00", "W -1.57 0.91 -0.05", "S 0.00 0.00 -1.60", "W -3.17 3.66 0.00", "S -1.56 2.71 1.55", "S -1.59 2.75 -1.59", "W 0.00 3.65 -0.01", "S 1.56 2.71 1.55", "S 1.59 2.75 -1.59", "W 3.17 3.66 0.00", "S 4.75 2.74 1.57", "W -3.16 -1.82 -0.01", "S -1.57 -2.71 1.55", "S -1.59 -2.75 -1.59", "W 1.58 -4.57 0.00", "W 0.00 -1.81 -0.05", "S 1.57 -2.71 1.55", "S 1.59 -2.75 -1.59", "S -3.13 0.00 1.55", "S -3.18 0.00 -1.59"], "landing_from_below": ["Sn 1.64 0.11 -3.77", "W 3.12 -1.85 -0.03", "W 1.47 0.96 -0.08", "S 3.05 0.01 1.49", "S 3.15 0.00 -1.60", "W 4.74 0.93 -0.01", "W -1.48 0.93 -0.09", "S 0.00 -0.04 -1.70", "W -3.16 3.65 0.00", "S -1.53 2.68 1.53", "S -1.60 2.75 -1.61", "W 0.00 3.65 -0.03", "S 1.52 2.69 1.55", "S 1.60 2.76 -1.60", "W 3.16 3.65 0.01", "S 4.74 2.73 1.57", "W -3.13 -1.82 -0.04", "S -1.53 -2.68 1.51", "S -1.59 -2.78 -1.63", "W 1.58 -4.58 0.00", "W 0.01 -1.83 -0.13", "S 1.52 -2.69 1.53", "S 1.60 -2.80 -1.62", "S -3.04 0.01 1.51", "S -3.16 0.02 -1.59"], "top_of_the_path": ["Sn 0.81 0.35 -1.48", "W 3.21 -1.84 -0.07", "W 2.38 1.42 0.06", "S 3.29 -0.09 1.63", "S 3.54 -0.06 -1.64", "W 4.97 0.82 0.09", "W -1.77 0.72 -0.45", "S -0.90 -0.50 -2.64", "W -3.13 3.60 -0.05", "S -1.49 2.44 1.31", "S -1.57 2.78 -1.71", "W 0.04 3.68 -0.05", "S 1.57 2.90 1.68", "S 1.75 3.10 -1.63", "W 3.19 3.93 0.12", "S 4.77 2.76 1.64", "W -3.28 -1.90 -0.17", "S -1.61 -2.66 1.37", "S -1.83 -3.03 -1.78", "W 1.55 -4.52 -0.05", "W -0.28 -1.90 -0.45", "S 1.38 -2.53 1.31", "S 1.62 -2.79 -1.72", "S -3.10 -0.07 1.36", "S -3.53 -0.07 -1.77"]}, "run_times": ["relaxation with r²SCAN+rVV10 in our DFT code (3 atoms): 5 s on 8 vCPUs (AMD EPYC).", "starting structures, relaxed by the learned potential PET-MAD-S 1.6 (80 atoms): 53 s on 4 vCPUs (AMD EPYC).", "r²SCAN+rVV10 relaxations in our DFT code, with searches for lower electronic states, 20 runs (80 to 81 atoms): 63 to 500 s each on 16 vCPUs (AMD EPYC, Intel Xeon).", "a search for resting places and paths, by the learned potential PET-MAD-S 1.6 (81 atoms): 738 s on 8 vCPUs (Intel Xeon).", "r²SCAN+rVV10 climbing elastic band in our DFT code, with a search for lower electronic states at its top, 2 runs (81 atoms): 758 to 808 s each on 16 vCPUs (AMD EPYC).", "single points in our DFT code, with searches for lower electronic states, by r²SCAN+rVV10, rev-vdW-DF2, RPBE, 5 runs (1 to 81 atoms): 109 to 670 s each on 16 vCPUs (AMD EPYC).", "HSE06+rVV10 single point in our DFT code, started from r²SCAN+rVV10's, with searches for lower electronic states, 5 runs (1 to 81 atoms): 22 to 35 s each on one H200.", "single points in our DFT code, with searches for lower electronic states, by r²SCAN+rVV10 (80 atoms): 257 s on 16 vCPUs (AMD EPYC).", "r²SCAN+rVV10 relaxation of the solid metal in our DFT code (2 atoms): 19 s on 8 vCPUs (AMD EPYC)."]}